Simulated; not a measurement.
{"formula": "NaYb2OsO6", "space_group": "Pmn2_1", "property": "orbital make-up of the electronic states", "method": {"name": "r²SCAN, with Löwdin's projections of the states", "program": "our DFT code", "known_error": "In our tests on 61 crystals, our DFT code and VASP agreed within 0.05 eV on a centre and 1 point on a share nine times in ten, but another choice of orbitals often changes a share by 10 to 60% of itself, and typically moves a centre by 0.1 eV, or by 0.3 for an early metal's d and 0.7 for a metal's p."}, "notes": ["Our DFT code projects the states on free atoms' orbitals, made orthogonal by Löwdin's method, and our own script averages over energy, so counts and shares are approximate.", "A shell's centre is the mean energy of the middle 80% of its filled states, over all its element's atoms, and its marks are the means around their 10% and 90% points. Its count includes its share of the bonds, so a formally empty shell has one too.", "What a shell has below the lowest energy that is counted, as in the 2s bands of N, O and F, is left out, so its count can be short.", "Energies are from the valence-band top, and states are counted down to −12 eV. A shell may have gaps between its marks, so its centre is a mean and needn't be a level. Weight in a distant band can pull a mark far out, and the centre too.", "The shares of the highest filled and the lowest empty state are means over any states that are degenerate with them. Those within 0.3 eV can differ, since a flatter band nearby can outweigh that state.", "The rest of the states lies in shells that aren't named, such as most elements' outer s, or in no orbital, as between the atoms. Most metals' empty p shells aren't projected on, so their neighbours' counts and shares take in part of that weight.", "The d shell of Yb is wide enough to take in part of the neighbours' states, so its weight in the filled states can be too high.", "These states are calculated without spin–orbit coupling, which would split Os 5d and Yb 4f.", "The remaining notes are on the crystal's structure and ground state.", "r²SCAN binds trivalent Yb too weakly, by about 0.6 eV for each Yb atom beyond its usual error, and divalent YbCl₂ by 0.4, in our tests against measurement. It also puts Yb's filled 4f levels too high, which narrows the gap of a compound of divalent Yb or closes it.", "Beside the open 4f shell of trivalent Ce, Eu or Yb, the gap in r²SCAN usually opens at the 4f levels, and was 4 to 8 times too narrow in our tests on five oxides.", "The magnetic orders were compared without spin–orbit coupling, which is strong on Os, and can change which is lowest.", "r²SCAN can choose the wrong magnetic order, or give one to a crystal that really has none."], "caution": "The crystal's structure or ground state is in some doubt; see the notes after the results.", "values": {"filled_shells": {"Yb 5d": {"electrons_per_atom": 1.1, "centre_eV": -4.13, "lower_mark_eV": -6.3, "upper_mark_eV": -1.8}, "Yb 4f": {"electrons_per_atom": 13.2, "centre_eV": -1.55, "lower_mark_eV": -2.7, "upper_mark_eV": -0.7}, "Os 5d": {"electrons_per_atom": 5.2, "centre_eV": -4.67, "lower_mark_eV": -6.6, "upper_mark_eV": -0.3}, "O 2p": {"electrons_per_atom": 4.9, "centre_eV": -3.6, "lower_mark_eV": -6.1, "upper_mark_eV": -1.6}}, "shares_within_0.3_eV_of_the_valence_band_top_percent": {"O 2p": 37, "Os 5d": 35, "Yb 4f": 22, "Yb 5d": 3, "the rest": 2}, "shares_within_0.3_eV_of_the_conduction_band_bottom_percent": {"Yb 4f": 81, "O 2p": 11, "Os 5d": 7, "Yb 5d": 1, "the rest": 1}, "shares_of_the_highest_filled_state_percent": {"O 2p": 39, "Os 5d": 37, "Yb 4f": 20, "Yb 5d": 1, "the rest": 2}, "shares_of_the_lowest_empty_state_percent": {"Yb 4f": 96, "O 2p": 3}, "other_spins_edge_below_the_valence_band_top_eV": 0.92, "other_spins_edge_above_the_conduction_band_bottom_eV": 0.7, "top_and_bottom_have_opposite_spins": false}, "structure": {"cell": {"a": 8.857, "b": 5.626, "c": 5.34}, "sites": [["Na", "2a", 0, 0.2176, 0], ["Yb", "4b", 0.2051, 0.7453, 0.0744], ["Os", "2a", 0, 0.7584, 0.576], ["O", "2a", 0, 0.5827, 0.8892], ["O", "2a", 0, 0.9273, 0.2635], ["O", "4b", 0.1537, 0.9676, 0.7308], ["O", "4b", 0.1583, 0.5532, 0.4346]], "relaxed_in": "r²SCAN", "starting_structure": "a guess, made by putting other elements into another crystal's structure, and relaxing or resizing it with learned potentials"}, "ground_state": {"method": "r²SCAN", "program": "our DFT code", "energy_above_hull_meV_per_atom": 22, "magnetic_order": "ferrimagnetic"}, "notes_on_the_results": {"notes": ["The remaining notes are on the crystal's structure and ground state.", "The crystal's relaxation began in space group P2_1/c with 20 atoms in the primitive cell, and didn't keep that symmetry.", "Started from a learned potential's guess instead, DFT relaxes the crystal into another form, with space group P2_1/c and 12.10 Å³ per atom, which is 5 meV per atom lower."]}, "run_times": {"this_property": ["Our DFT code, r²SCAN single point with density of states (40 atoms, 72 k-points, 385-point k-mesh for the density of states, spin-polarised): 28 min on 16 vCPUs (Intel Xeon)."]}}